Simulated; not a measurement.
{"series": "F atoms in place of O in amorphous In–Ga–Zn oxide (In:Ga:Zn = 2:1:2)", "what_changes": "the site, named by the metals about the O that was taken out", "about": "These values are gathered from the members' own records, and the series may have further members that aren't given here. A pair of members is compared in the methods that have both. The methods disagree on it if two put it in opposite orders, each by more than any stated margin, and it's otherwise too close to tell if one is within that margin. Signs are counted likewise. A percentage is null where the mean size is within the margin. Agreement between methods doesn't show that they're right.", "quantities": [{"quantity": "the level (+1/−1) from the conduction edge, in eV", "methods_and_checks": ["Plane-wave PAW DFT in our DFT code, in periodic amorphous cells of about 72 metal atoms that a learned potential quenched and r²SCAN relaxed. r²SCAN found the structures, and the hybrids are single points there. DD-PBE0 has 1/ε∞ of exact exchange, and HISS is a double range-separated hybrid. Each site is an O that was chosen at random, apart from its cell's others. \"HSE06, relaxed\" is no single point, but has each structure converged again in HSE06. At each charge DFT relaxed starting structures about the site. Where a first round of those gave a form of the wanted sort, with an even number of electrons, a learned potential proposed more. The lowest form of that sort was taken, which needn't be the lowest in the cell. Where hops were searched, it then settled, step by step, into any lower minimum that it reaches with its charge kept, either over less than 0.2 eV or, if that minimum is no hop away, by a way no higher than its lowest hop. The film wasn't annealed about it. At +1 it's the ion F⁻ at the chosen O's site, or within 2.5 Å of it. At −1, r²SCAN searched for a form that traps two further electrons on metals, of which one lies within 4.2 Å of that site or of the ion. Where there is none, or the level (+1/−1) lies over the conduction edge, it's a shallow donor as far as this search shows, and any such trap is at most metastable. Its starts had the ion at or beside its site, so that form and level are for an ion that has had no time to diffuse away. Parting into a neutral vacancy and a distant ion is often lower, and is estimated apart, where both were calculated. That adds the vacancy's formation energy to that of the added ion that is its cell's lowest in r²SCAN, with no interaction or barrier. Charge 0 wasn't searched, since all three traps of one electron that we tested gave it to the band in a larger cell. A formation energy has the Fermi level at the same method's conduction edge, counts F from ½F₂ and O from ½O₂ at rest, and has Kumagai and Oba's correction for a charge's images. A level (q/q′) is the Fermi level at which those charges' lowest forms tie. Unless they say otherwise, levels are counted from the same method's conduction edge in the perfect cell, with its atoms at rest, so a positive one is in the band. The valence edge is that cell's highest filled level, and a level under it means that the holes would rather be in the band. Two charges' forms may lie at different places, and what is calculated from both then includes the energy of that move. A site that has no such form, as one that traps nothing, has no value. At 30 sites of ten such defects in three compositions, r²SCAN's search was repeated with up to twice the starts and other random shakes. Of their 55 forms, 51 kept their energy within 0.05 eV. The other four differed by 0.3 to 0.5 eV (20 to 35% of r²SCAN's mean gap), two each way, so a search can miss a lower form. The two that fell were among the five traps beside F or Cl, so the level (+1/−1) may well be too high, there by 0.15 eV. In cells four times as large, relaxed again in r²SCAN at the lower cutoff and with no new search, 55 formation energies moved by 0.13 eV, and 39 levels by 0.12 (root mean squares; both about 9% of that gap). Those of charged added O, of two holes and of two trapped electrons moved by up to 0.5. At the same structures, 16 r²SCAN levels differed in VASP by 0.04 eV, and 47 formation energies by 0.08 (root mean squares; 3 and 6% of that gap). From each method's conduction edge, 27 two-electron levels of added O, and of N, F or Cl in an O's place, lay on average 0.60 eV higher in r²SCAN than in the RPA with G₀W₀'s edge, and 0.42 higher in HSE06 (20 and 14% of G₀W₀'s gap). DD-PBE0's and HISS's differed from the RPA's by 2 and 4% of it (root mean squares). No energy or level of this defect in an amorphous film was compared with a measurement, so those and their trends with composition are unchecked. In crystals, the enthalpies of making ZnF₂ and GaF₃ from their metals' oxides and F₂, with O₂ given off, were compared with measured ones, at 298 K and with r²SCAN's harmonic modes. HSE06's were 2.5% off (0.05 eV for each F; a root mean square), within our bar of 0.2 eV, r²SCAN's and DD-PBE0's 3%, and HISS's 6%. In crystalline In₂O₃ and ZnO, r²SCAN's search found no form that traps further electrons. That agrees with measured films of In₂O₃ and (Mg,Zn)O, in which F is a shallow donor, though most of their F gives no carrier. HSE06's gap of amorphous InGaZnO₄ is 21% under measured ones, and DD-PBE0's and HISS's are 8 to 9% over."], "members": [{"member": "cell 1, site 81 (InGaZn2)", "note": "One of its forms is shallow in r²SCAN.", "DD-PBE0": 0.79, "HSE06, relaxed": 1.05}, {"member": "cell 1, site 93 (In2Zn2)", "note": "Its defect led to a lower form of the cell. One of its forms is shallow in r²SCAN.", "HSE06": 1.46, "HSE06, relaxed": 1.42}, {"member": "cell 2, site 106 (Ga2Zn)", "note": "One of its forms is shallow in r²SCAN.", "HSE06": 0.9, "DD-PBE0": 0.54, "HISS": 0.53}, {"member": "cell 2, site 93 (In2GaZn)", "note": "One of its forms is shallow in r²SCAN.", "HSE06": 0.58, "HSE06, relaxed": 0.53}, {"member": "cell 3, site 116 (In3Ga)", "note": "r²SCAN found no trap at it."}, {"member": "cell 3, site 140 (In2Zn2)", "note": "One of its forms is shallow in r²SCAN.", "HSE06": 0.9, "DD-PBE0": 0.56, "HISS": 0.68}, {"member": "cell 4, site 117 (In2Zn2)", "note": "One of its forms is shallow in r²SCAN.", "HSE06": 0.76, "DD-PBE0": 0.41, "HISS": 0.47}, {"member": "cell 4, site 157 (InGa2)", "note": "A form of it settled lower while its hops were searched. One of its forms is shallow in r²SCAN.", "HSE06": 1.27, "DD-PBE0": 0.92, "HISS": 1.02}, {"member": "cell 5, site 157 (InGaZn)", "note": "A form of it settled lower while its hops were searched. One of its forms is shallow in r²SCAN.", "DD-PBE0": 0.54, "HISS": 0.65}, {"member": "cell 5, site 159 (GaZn3)", "note": "One of its forms is shallow in r²SCAN.", "DD-PBE0": 0.81, "HISS": 0.97, "HSE06, relaxed": 1.09}, {"member": "cell 6, site 117 (In2Zn)", "note": "One of its forms is shallow in r²SCAN.", "HSE06": 1.47, "DD-PBE0": 1.12, "HISS": 1.26}, {"member": "cell 6, site 87 (In3Zn)", "note": "Its charges' forms lie 2.1 Å apart.", "r²SCAN": 0.78, "HSE06": 0.53, "DD-PBE0": 0.17, "HISS": 0.18}, {"member": "cell 7, site 105 (In2Zn)", "note": "One of its forms is shallow in r²SCAN.", "HSE06": 0.8, "DD-PBE0": 0.47, "HISS": 0.7, "HSE06, relaxed": 0.77}, {"member": "cell 7, site 71 (In2Ga)", "note": "A form of it settled lower while its hops were searched. One of its forms is shallow in r²SCAN.", "HSE06": 0.91, "DD-PBE0": 0.57, "HISS": 0.69, "HSE06, relaxed": 0.91}]}, {"quantity": "the formation energy at charge +1, in eV", "methods_and_checks": ["Plane-wave PAW DFT in our DFT code, in periodic amorphous cells of about 72 metal atoms that a learned potential quenched and r²SCAN relaxed. r²SCAN found the structures, and the hybrids are single points there. DD-PBE0 has 1/ε∞ of exact exchange, and HISS is a double range-separated hybrid. Each site is an O that was chosen at random, apart from its cell's others. \"HSE06, relaxed\" is no single point, but has each structure converged again in HSE06. At each charge DFT relaxed starting structures about the site. Where a first round of those gave a form of the wanted sort, with an even number of electrons, a learned potential proposed more. The lowest form of that sort was taken, which needn't be the lowest in the cell. Where hops were searched, it then settled, step by step, into any lower minimum that it reaches with its charge kept, either over less than 0.2 eV or, if that minimum is no hop away, by a way no higher than its lowest hop. The film wasn't annealed about it. At +1 it's the ion F⁻ at the chosen O's site, or within 2.5 Å of it. At −1, r²SCAN searched for a form that traps two further electrons on metals, of which one lies within 4.2 Å of that site or of the ion. Where there is none, or the level (+1/−1) lies over the conduction edge, it's a shallow donor as far as this search shows, and any such trap is at most metastable. Its starts had the ion at or beside its site, so that form and level are for an ion that has had no time to diffuse away. Parting into a neutral vacancy and a distant ion is often lower, and is estimated apart, where both were calculated. That adds the vacancy's formation energy to that of the added ion that is its cell's lowest in r²SCAN, with no interaction or barrier. Charge 0 wasn't searched, since all three traps of one electron that we tested gave it to the band in a larger cell. A formation energy has the Fermi level at the same method's conduction edge, counts F from ½F₂ and O from ½O₂ at rest, and has Kumagai and Oba's correction for a charge's images. A level (q/q′) is the Fermi level at which those charges' lowest forms tie. Unless they say otherwise, levels are counted from the same method's conduction edge in the perfect cell, with its atoms at rest, so a positive one is in the band. The valence edge is that cell's highest filled level, and a level under it means that the holes would rather be in the band. Two charges' forms may lie at different places, and what is calculated from both then includes the energy of that move. A site that has no such form, as one that traps nothing, has no value. At 30 sites of ten such defects in three compositions, r²SCAN's search was repeated with up to twice the starts and other random shakes. Of their 55 forms, 51 kept their energy within 0.05 eV. The other four differed by 0.3 to 0.5 eV (20 to 35% of r²SCAN's mean gap), two each way, so a search can miss a lower form. The two that fell were among the five traps beside F or Cl, so the level (+1/−1) may well be too high, there by 0.15 eV. In cells four times as large, relaxed again in r²SCAN at the lower cutoff and with no new search, 55 formation energies moved by 0.13 eV, and 39 levels by 0.12 (root mean squares; both about 9% of that gap). Those of charged added O, of two holes and of two trapped electrons moved by up to 0.5. At the same structures, 16 r²SCAN levels differed in VASP by 0.04 eV, and 47 formation energies by 0.08 (root mean squares; 3 and 6% of that gap). From each method's conduction edge, 27 two-electron levels of added O, and of N, F or Cl in an O's place, lay on average 0.60 eV higher in r²SCAN than in the RPA with G₀W₀'s edge, and 0.42 higher in HSE06 (20 and 14% of G₀W₀'s gap). DD-PBE0's and HISS's differed from the RPA's by 2 and 4% of it (root mean squares). No energy or level of this defect in an amorphous film was compared with a measurement, so those and their trends with composition are unchecked. In crystals, the enthalpies of making ZnF₂ and GaF₃ from their metals' oxides and F₂, with O₂ given off, were compared with measured ones, at 298 K and with r²SCAN's harmonic modes. HSE06's were 2.5% off (0.05 eV for each F; a root mean square), within our bar of 0.2 eV, r²SCAN's and DD-PBE0's 3%, and HISS's 6%. In crystalline In₂O₃ and ZnO, r²SCAN's search found no form that traps further electrons. That agrees with measured films of In₂O₃ and (Mg,Zn)O, in which F is a shallow donor, though most of their F gives no carrier. HSE06's gap of amorphous InGaZnO₄ is 21% under measured ones, and DD-PBE0's and HISS's are 8 to 9% over."], "members": [{"member": "cell 1, site 81 (InGaZn2)", "note": "Its own metals are GaZn2.", "r²SCAN": -0.97, "HSE06": -0.69, "DD-PBE0": -0.33, "HISS": -0.25, "HSE06, relaxed": -0.65}, {"member": "cell 1, site 93 (In2Zn2)", "note": "Its own metals are InZn2. Its defect led to a lower form of the cell.", "r²SCAN": -1.35, "HSE06": -1.18, "DD-PBE0": -0.82, "HISS": -0.82}, {"member": "cell 2, site 106 (Ga2Zn)", "r²SCAN": -1.01, "HSE06": -0.84, "DD-PBE0": -0.48, "HISS": -0.45, "HSE06, relaxed": -0.81}, {"member": "cell 2, site 93 (In2GaZn)", "note": "Its own metals are In2Zn.", "r²SCAN": -1.2, "DD-PBE0": -0.72, "HISS": -0.83, "HSE06, relaxed": -1.03}, {"member": "cell 3, site 116 (In3Ga)", "note": "r²SCAN found no trap for further electrons at it.", "r²SCAN": -0.77, "HSE06": -0.57, "DD-PBE0": -0.21, "HISS": -0.14, "HSE06, relaxed": -0.56}, {"member": "cell 3, site 140 (In2Zn2)", "note": "Its own metals are InZn2.", "r²SCAN": -0.9, "HSE06": -0.68, "DD-PBE0": -0.33, "HISS": -0.3}, {"member": "cell 4, site 117 (In2Zn2)", "note": "Its own metals are In2Zn.", "r²SCAN": -1.48, "HSE06": -1.38, "DD-PBE0": -1.04}, {"member": "cell 4, site 157 (InGa2)", "note": "A form of it settled lower while its hops were searched.", "r²SCAN": -1.45, "HSE06": -1.31, "DD-PBE0": -0.97, "HISS": -1.02}, {"member": "cell 5, site 157 (InGaZn)", "note": "Its own metals are In2Ga. A form of it settled lower while its hops were searched.", "r²SCAN": -1.01, "HSE06": -0.69, "DD-PBE0": -0.35, "HISS": -0.32}, {"member": "cell 5, site 159 (GaZn3)", "r²SCAN": -1.26, "HSE06": -1.05, "DD-PBE0": -0.69, "HISS": -0.71, "HSE06, relaxed": -1.01}, {"member": "cell 6, site 117 (In2Zn)", "r²SCAN": -1.63, "HSE06": -1.44, "DD-PBE0": -1.09, "HSE06, relaxed": -1.4}, {"member": "cell 6, site 87 (In3Zn)", "r²SCAN": -0.77, "HSE06": -0.56, "DD-PBE0": -0.21, "HSE06, relaxed": -0.53}, {"member": "cell 7, site 105 (In2Zn)", "r²SCAN": -1.51, "HSE06": -1.37, "DD-PBE0": -1.03, "HISS": -1.16, "HSE06, relaxed": -1.34}, {"member": "cell 7, site 71 (In2Ga)", "note": "Its own metals are In2. A form of it settled lower while its hops were searched.", "r²SCAN": -1.61, "DD-PBE0": -1.19, "HISS": -1.35, "HSE06, relaxed": -1.57}]}, {"quantity": "the formation energy at charge −1, in eV", "methods_and_checks": ["Plane-wave PAW DFT in our DFT code, in periodic amorphous cells of about 72 metal atoms that a learned potential quenched and r²SCAN relaxed. r²SCAN found the structures, and the hybrids are single points there. DD-PBE0 has 1/ε∞ of exact exchange, and HISS is a double range-separated hybrid. Each site is an O that was chosen at random, apart from its cell's others. \"HSE06, relaxed\" is no single point, but has each structure converged again in HSE06. At each charge DFT relaxed starting structures about the site. Where a first round of those gave a form of the wanted sort, with an even number of electrons, a learned potential proposed more. The lowest form of that sort was taken, which needn't be the lowest in the cell. Where hops were searched, it then settled, step by step, into any lower minimum that it reaches with its charge kept, either over less than 0.2 eV or, if that minimum is no hop away, by a way no higher than its lowest hop. The film wasn't annealed about it. At +1 it's the ion F⁻ at the chosen O's site, or within 2.5 Å of it. At −1, r²SCAN searched for a form that traps two further electrons on metals, of which one lies within 4.2 Å of that site or of the ion. Where there is none, or the level (+1/−1) lies over the conduction edge, it's a shallow donor as far as this search shows, and any such trap is at most metastable. Its starts had the ion at or beside its site, so that form and level are for an ion that has had no time to diffuse away. Parting into a neutral vacancy and a distant ion is often lower, and is estimated apart, where both were calculated. That adds the vacancy's formation energy to that of the added ion that is its cell's lowest in r²SCAN, with no interaction or barrier. Charge 0 wasn't searched, since all three traps of one electron that we tested gave it to the band in a larger cell. A formation energy has the Fermi level at the same method's conduction edge, counts F from ½F₂ and O from ½O₂ at rest, and has Kumagai and Oba's correction for a charge's images. A level (q/q′) is the Fermi level at which those charges' lowest forms tie. Unless they say otherwise, levels are counted from the same method's conduction edge in the perfect cell, with its atoms at rest, so a positive one is in the band. The valence edge is that cell's highest filled level, and a level under it means that the holes would rather be in the band. Two charges' forms may lie at different places, and what is calculated from both then includes the energy of that move. A site that has no such form, as one that traps nothing, has no value. At 30 sites of ten such defects in three compositions, r²SCAN's search was repeated with up to twice the starts and other random shakes. Of their 55 forms, 51 kept their energy within 0.05 eV. The other four differed by 0.3 to 0.5 eV (20 to 35% of r²SCAN's mean gap), two each way, so a search can miss a lower form. The two that fell were among the five traps beside F or Cl, so the level (+1/−1) may well be too high, there by 0.15 eV. In cells four times as large, relaxed again in r²SCAN at the lower cutoff and with no new search, 55 formation energies moved by 0.13 eV, and 39 levels by 0.12 (root mean squares; both about 9% of that gap). Those of charged added O, of two holes and of two trapped electrons moved by up to 0.5. At the same structures, 16 r²SCAN levels differed in VASP by 0.04 eV, and 47 formation energies by 0.08 (root mean squares; 3 and 6% of that gap). From each method's conduction edge, 27 two-electron levels of added O, and of N, F or Cl in an O's place, lay on average 0.60 eV higher in r²SCAN than in the RPA with G₀W₀'s edge, and 0.42 higher in HSE06 (20 and 14% of G₀W₀'s gap). DD-PBE0's and HISS's differed from the RPA's by 2 and 4% of it (root mean squares). No energy or level of this defect in an amorphous film was compared with a measurement, so those and their trends with composition are unchecked. In crystals, the enthalpies of making ZnF₂ and GaF₃ from their metals' oxides and F₂, with O₂ given off, were compared with measured ones, at 298 K and with r²SCAN's harmonic modes. HSE06's were 2.5% off (0.05 eV for each F; a root mean square), within our bar of 0.2 eV, r²SCAN's and DD-PBE0's 3%, and HISS's 6%. In crystalline In₂O₃ and ZnO, r²SCAN's search found no form that traps further electrons. That agrees with measured films of In₂O₃ and (Mg,Zn)O, in which F is a shallow donor, though most of their F gives no carrier. HSE06's gap of amorphous InGaZnO₄ is 21% under measured ones, and DD-PBE0's and HISS's are 8 to 9% over."], "members": [{"member": "cell 1, site 81 (InGaZn2)", "note": "Its own metals are GaZn2. One of its forms is shallow in r²SCAN.", "HSE06, relaxed": 1.44}, {"member": "cell 1, site 93 (In2Zn2)", "note": "Its own metals are In2Zn. Its defect led to a lower form of the cell. One of its forms is shallow in r²SCAN.", "HSE06": 1.75, "DD-PBE0": 1.39, "HISS": 1.46, "HSE06, relaxed": 1.71}, {"member": "cell 2, site 106 (Ga2Zn)", "note": "One of its forms is shallow in r²SCAN.", "HSE06": 0.97, "DD-PBE0": 0.6, "HISS": 0.61, "HSE06, relaxed": 0.91}, {"member": "cell 2, site 93 (In2GaZn)", "note": "Its own metals are In2Zn. One of its forms is shallow in r²SCAN.", "HSE06": 0.09, "DD-PBE0": -0.29, "HISS": -0.4, "HSE06, relaxed": 0.04}, {"member": "cell 3, site 140 (In2Zn2)", "note": "Its own metals are InZn2. One of its forms is shallow in r²SCAN.", "DD-PBE0": 0.79}, {"member": "cell 4, site 117 (In2Zn2)", "note": "Its own metals are In2Zn. One of its forms is shallow in r²SCAN.", "r²SCAN": 0.4, "HSE06": 0.14, "HISS": -0.13, "HSE06, relaxed": 0.09}, {"member": "cell 4, site 157 (InGa2)", "note": "One of its forms is shallow in r²SCAN.", "HISS": 1.02}, {"member": "cell 5, site 157 (InGaZn)", "note": "One of its forms is shallow in r²SCAN.", "DD-PBE0": 0.74, "HISS": 0.99, "HSE06, relaxed": 1.01}, {"member": "cell 5, site 159 (GaZn3)", "note": "Its own metals are GaZn2. One of its forms is shallow in r²SCAN.", "DD-PBE0": 0.92, "HSE06, relaxed": 1.17}, {"member": "cell 6, site 117 (In2Zn)", "note": "One of its forms is shallow in r²SCAN.", "HSE06": 1.49, "HISS": 1.38, "HSE06, relaxed": 1.45}, {"member": "cell 6, site 87 (In3Zn)", "note": "Its own metals are In2Zn.", "r²SCAN": 0.8, "HSE06": 0.5, "DD-PBE0": 0.13, "HISS": 0.14, "HSE06, relaxed": 0.48}, {"member": "cell 7, site 105 (In2Zn)", "note": "One of its forms is shallow in r²SCAN.", "HSE06": 0.24, "DD-PBE0": -0.09, "HISS": 0.23, "HSE06, relaxed": 0.2}, {"member": "cell 7, site 71 (In2Ga)", "note": "One of its forms is shallow in r²SCAN.", "HSE06": 0.3, "DD-PBE0": -0.06, "HISS": 0.03, "HSE06, relaxed": 0.25}]}, {"quantity": "the Fermi level at which the ion at charge +1 would take two electrons and part into a neutral vacancy and a distant ion, from the conduction edge, in eV", "methods_and_checks": ["Plane-wave PAW DFT in our DFT code, in periodic amorphous cells of about 72 metal atoms that a learned potential quenched and r²SCAN relaxed. r²SCAN found the structures, and the hybrids are single points there. DD-PBE0 has 1/ε∞ of exact exchange, and HISS is a double range-separated hybrid. Each site is an O that was chosen at random, apart from its cell's others. \"HSE06, relaxed\" is no single point, but has each structure converged again in HSE06. At each charge DFT relaxed starting structures about the site. Where a first round of those gave a form of the wanted sort, with an even number of electrons, a learned potential proposed more. The lowest form of that sort was taken, which needn't be the lowest in the cell. Where hops were searched, it then settled, step by step, into any lower minimum that it reaches with its charge kept, either over less than 0.2 eV or, if that minimum is no hop away, by a way no higher than its lowest hop. The film wasn't annealed about it. At +1 it's the ion F⁻ at the chosen O's site, or within 2.5 Å of it. At −1, r²SCAN searched for a form that traps two further electrons on metals, of which one lies within 4.2 Å of that site or of the ion. Where there is none, or the level (+1/−1) lies over the conduction edge, it's a shallow donor as far as this search shows, and any such trap is at most metastable. Its starts had the ion at or beside its site, so that form and level are for an ion that has had no time to diffuse away. Parting into a neutral vacancy and a distant ion is often lower, and is estimated apart, where both were calculated. That adds the vacancy's formation energy to that of the added ion that is its cell's lowest in r²SCAN, with no interaction or barrier. Charge 0 wasn't searched, since all three traps of one electron that we tested gave it to the band in a larger cell. A formation energy has the Fermi level at the same method's conduction edge, counts F from ½F₂ and O from ½O₂ at rest, and has Kumagai and Oba's correction for a charge's images. A level (q/q′) is the Fermi level at which those charges' lowest forms tie. Unless they say otherwise, levels are counted from the same method's conduction edge in the perfect cell, with its atoms at rest, so a positive one is in the band. The valence edge is that cell's highest filled level, and a level under it means that the holes would rather be in the band. Two charges' forms may lie at different places, and what is calculated from both then includes the energy of that move. A site that has no such form, as one that traps nothing, has no value. At 30 sites of ten such defects in three compositions, r²SCAN's search was repeated with up to twice the starts and other random shakes. Of their 55 forms, 51 kept their energy within 0.05 eV. The other four differed by 0.3 to 0.5 eV (20 to 35% of r²SCAN's mean gap), two each way, so a search can miss a lower form. The two that fell were among the five traps beside F or Cl, so the level (+1/−1) may well be too high, there by 0.15 eV. In cells four times as large, relaxed again in r²SCAN at the lower cutoff and with no new search, 55 formation energies moved by 0.13 eV, and 39 levels by 0.12 (root mean squares; both about 9% of that gap). Those of charged added O, of two holes and of two trapped electrons moved by up to 0.5. At the same structures, 16 r²SCAN levels differed in VASP by 0.04 eV, and 47 formation energies by 0.08 (root mean squares; 3 and 6% of that gap). From each method's conduction edge, 27 two-electron levels of added O, and of N, F or Cl in an O's place, lay on average 0.60 eV higher in r²SCAN than in the RPA with G₀W₀'s edge, and 0.42 higher in HSE06 (20 and 14% of G₀W₀'s gap). DD-PBE0's and HISS's differed from the RPA's by 2 and 4% of it (root mean squares). No energy or level of this defect in an amorphous film was compared with a measurement, so those and their trends with composition are unchecked. In crystals, the enthalpies of making ZnF₂ and GaF₃ from their metals' oxides and F₂, with O₂ given off, were compared with measured ones, at 298 K and with r²SCAN's harmonic modes. HSE06's were 2.5% off (0.05 eV for each F; a root mean square), within our bar of 0.2 eV, r²SCAN's and DD-PBE0's 3%, and HISS's 6%. In crystalline In₂O₃ and ZnO, r²SCAN's search found no form that traps further electrons. That agrees with measured films of In₂O₃ and (Mg,Zn)O, in which F is a shallow donor, though most of their F gives no carrier. HSE06's gap of amorphous InGaZnO₄ is 21% under measured ones, and DD-PBE0's and HISS's are 8 to 9% over."], "members": [{"member": "cell 1, site 81 (InGaZn2)", "r²SCAN": 1.12, "HSE06": 0.97, "DD-PBE0": 0.63, "HISS": 0.78, "HSE06, relaxed": 0.93}, {"member": "cell 2, site 106 (Ga2Zn)", "r²SCAN": 0.95, "HSE06": 0.82, "DD-PBE0": 0.47, "HISS": 0.53, "HSE06, relaxed": 0.78}, {"member": "cell 2, site 93 (In2GaZn)", "DD-PBE0": 0.53, "HISS": 0.62, "HSE06, relaxed": 0.84}, {"member": "cell 3, site 116 (In3Ga)", "r²SCAN": 0.98, "HSE06": 0.89, "DD-PBE0": 0.55, "HISS": 0.71}, {"member": "cell 3, site 140 (In2Zn2)", "r²SCAN": 1.08, "HSE06": 1.02, "DD-PBE0": 0.68}, {"member": "cell 4, site 117 (In2Zn2)", "note": "The bare vacancy is shallow in r²SCAN.", "r²SCAN": 0.8, "HSE06": 0.68, "DD-PBE0": 0.33, "HISS": 0.41}, {"member": "cell 4, site 157 (InGa2)", "note": "A form of it settled lower while its hops were searched. The bare vacancy is shallow in r²SCAN.", "r²SCAN": 0.84, "HSE06": 0.67, "DD-PBE0": 0.32, "HISS": 0.43}, {"member": "cell 5, site 157 (InGaZn)", "note": "A form of it settled lower while its hops were searched.", "r²SCAN": 0.7, "HSE06": 0.38, "DD-PBE0": 0.02, "HISS": 0.02}, {"member": "cell 5, site 159 (GaZn3)", "r²SCAN": 1.18, "HSE06": 0.92, "DD-PBE0": 0.56}, {"member": "cell 6, site 117 (In2Zn)", "r²SCAN": 1.04, "HSE06": 0.92, "DD-PBE0": 0.59, "HISS": 0.78}, {"member": "cell 6, site 87 (In3Zn)", "r²SCAN": 0.77, "HSE06": 0.55, "DD-PBE0": 0.2, "HISS": 0.28}, {"member": "cell 7, site 105 (In2Zn)", "note": "The bare vacancy is shallow in r²SCAN.", "r²SCAN": 0.81, "HSE06": 0.61, "DD-PBE0": 0.26, "HISS": 0.33, "HSE06, relaxed": 0.55}, {"member": "cell 7, site 71 (In2Ga)", "note": "A form of it settled lower while its hops were searched.", "r²SCAN": 0.63, "HSE06": 0.5, "DD-PBE0": 0.16, "HISS": 0.3}]}, {"quantity": "the energy of filling the same site's vacancy from ½F₂, from charge 0 to +1, with electrons at the conduction edge, in eV", "methods_and_checks": ["Plane-wave PAW DFT in our DFT code, in periodic amorphous cells of about 72 metal atoms that a learned potential quenched and r²SCAN relaxed. r²SCAN found the structures, and the hybrids are single points there. DD-PBE0 has 1/ε∞ of exact exchange, and HISS is a double range-separated hybrid. Each site is an O that was chosen at random, apart from its cell's others. \"HSE06, relaxed\" is no single point, but has each structure converged again in HSE06. At each charge DFT relaxed starting structures about the site. Where a first round of those gave a form of the wanted sort, with an even number of electrons, a learned potential proposed more. The lowest form of that sort was taken, which needn't be the lowest in the cell. Where hops were searched, it then settled, step by step, into any lower minimum that it reaches with its charge kept, either over less than 0.2 eV or, if that minimum is no hop away, by a way no higher than its lowest hop. The film wasn't annealed about it. At +1 it's the ion F⁻ at the chosen O's site, or within 2.5 Å of it. At −1, r²SCAN searched for a form that traps two further electrons on metals, of which one lies within 4.2 Å of that site or of the ion. Where there is none, or the level (+1/−1) lies over the conduction edge, it's a shallow donor as far as this search shows, and any such trap is at most metastable. Its starts had the ion at or beside its site, so that form and level are for an ion that has had no time to diffuse away. Parting into a neutral vacancy and a distant ion is often lower, and is estimated apart, where both were calculated. That adds the vacancy's formation energy to that of the added ion that is its cell's lowest in r²SCAN, with no interaction or barrier. Charge 0 wasn't searched, since all three traps of one electron that we tested gave it to the band in a larger cell. A formation energy has the Fermi level at the same method's conduction edge, counts F from ½F₂ and O from ½O₂ at rest, and has Kumagai and Oba's correction for a charge's images. A level (q/q′) is the Fermi level at which those charges' lowest forms tie. Unless they say otherwise, levels are counted from the same method's conduction edge in the perfect cell, with its atoms at rest, so a positive one is in the band. The valence edge is that cell's highest filled level, and a level under it means that the holes would rather be in the band. Two charges' forms may lie at different places, and what is calculated from both then includes the energy of that move. A site that has no such form, as one that traps nothing, has no value. At 30 sites of ten such defects in three compositions, r²SCAN's search was repeated with up to twice the starts and other random shakes. Of their 55 forms, 51 kept their energy within 0.05 eV. The other four differed by 0.3 to 0.5 eV (20 to 35% of r²SCAN's mean gap), two each way, so a search can miss a lower form. The two that fell were among the five traps beside F or Cl, so the level (+1/−1) may well be too high, there by 0.15 eV. In cells four times as large, relaxed again in r²SCAN at the lower cutoff and with no new search, 55 formation energies moved by 0.13 eV, and 39 levels by 0.12 (root mean squares; both about 9% of that gap). Those of charged added O, of two holes and of two trapped electrons moved by up to 0.5. At the same structures, 16 r²SCAN levels differed in VASP by 0.04 eV, and 47 formation energies by 0.08 (root mean squares; 3 and 6% of that gap). From each method's conduction edge, 27 two-electron levels of added O, and of N, F or Cl in an O's place, lay on average 0.60 eV higher in r²SCAN than in the RPA with G₀W₀'s edge, and 0.42 higher in HSE06 (20 and 14% of G₀W₀'s gap). DD-PBE0's and HISS's differed from the RPA's by 2 and 4% of it (root mean squares). No energy or level of this defect in an amorphous film was compared with a measurement, so those and their trends with composition are unchecked. In crystals, the enthalpies of making ZnF₂ and GaF₃ from their metals' oxides and F₂, with O₂ given off, were compared with measured ones, at 298 K and with r²SCAN's harmonic modes. HSE06's were 2.5% off (0.05 eV for each F; a root mean square), within our bar of 0.2 eV, r²SCAN's and DD-PBE0's 3%, and HISS's 6%. In crystalline In₂O₃ and ZnO, r²SCAN's search found no form that traps further electrons. That agrees with measured films of In₂O₃ and (Mg,Zn)O, in which F is a shallow donor, though most of their F gives no carrier. HSE06's gap of amorphous InGaZnO₄ is 21% under measured ones, and DD-PBE0's and HISS's are 8 to 9% over."], "members": [{"member": "cell 1, site 81 (InGaZn2)", "r²SCAN": -5.3, "HSE06": -4.9, "DD-PBE0": -4.6, "HISS": -5.07, "HSE06, relaxed": -4.85}, {"member": "cell 2, site 106 (Ga2Zn)", "r²SCAN": -4.9, "HSE06": -4.61, "DD-PBE0": -4.3, "HISS": -4.73, "HSE06, relaxed": -4.57}, {"member": "cell 2, site 93 (In2GaZn)", "r²SCAN": -5.14, "HSE06": -4.72, "DD-PBE0": -4.42, "HISS": -4.9, "HSE06, relaxed": -4.68}, {"member": "cell 3, site 116 (In3Ga)", "r²SCAN": -4.73, "HSE06": -4.31, "DD-PBE0": -4.0, "HISS": -4.38, "HSE06, relaxed": -4.29}, {"member": "cell 3, site 140 (In2Zn2)", "r²SCAN": -4.92, "HSE06": -4.56, "DD-PBE0": -4.26, "HISS": -4.69}, {"member": "cell 4, site 117 (In2Zn2)", "note": "The bare vacancy is shallow in r²SCAN.", "r²SCAN": -4.86, "HSE06": -4.52, "DD-PBE0": -4.21, "HISS": -4.6}, {"member": "cell 4, site 157 (InGa2)", "note": "The bare vacancy is shallow in r²SCAN.", "r²SCAN": -4.94, "HSE06": -4.51, "DD-PBE0": -4.21, "HISS": -4.64, "HSE06, relaxed": -4.45}, {"member": "cell 5, site 159 (GaZn3)", "r²SCAN": -5.47, "HSE06": -5.09, "DD-PBE0": -4.77, "HISS": -5.08, "HSE06, relaxed": -5.04}, {"member": "cell 6, site 117 (In2Zn)", "r²SCAN": -5.09, "HSE06": -4.77, "DD-PBE0": -4.47, "HISS": -5.01, "HSE06, relaxed": -4.72}, {"member": "cell 6, site 87 (In3Zn)", "r²SCAN": -4.56, "HSE06": -4.03, "DD-PBE0": -3.7, "HISS": -4.01, "HSE06, relaxed": -4.0}, {"member": "cell 7, site 105 (In2Zn)", "note": "The bare vacancy is shallow in r²SCAN.", "r²SCAN": -4.97, "HSE06": -4.51, "DD-PBE0": -4.2, "HISS": -4.57, "HSE06, relaxed": -4.42}, {"member": "cell 7, site 71 (In2Ga)", "r²SCAN": -4.59, "HSE06": -4.29, "DD-PBE0": -4.0, "HISS": -4.52, "HSE06, relaxed": -4.33}], "agreement": {"margin": 0.05, "all methods": {"on_each_member's_sign": {"agree": 12, "disagree": 0}, "on_each_pair's_order": {"agree": 51, "disagree": 2, "too_close_to_tell": 13}}, "HSE06 against r²SCAN": {"on_each_member's_sign": {"agree": 12, "disagree": 0}, "on_each_pair's_order": {"agree": 53, "disagree": 1, "too_close_to_tell": 12}, "mean_difference": 0.388, "mean_absolute_difference_as_percent_of_the_mean_size": 7.8, "mean_absolute_difference_in_changes_between_members_as_percent_of_their_mean_size": 26.4}, "DD-PBE0 against r²SCAN": {"on_each_member's_sign": {"agree": 12, "disagree": 0}, "on_each_pair's_order": {"agree": 53, "disagree": 1, "too_close_to_tell": 12}, "mean_difference": 0.694, "mean_absolute_difference_as_percent_of_the_mean_size": 14.0, "mean_absolute_difference_in_changes_between_members_as_percent_of_their_mean_size": 28.3}, "HISS against r²SCAN": {"on_each_member's_sign": {"agree": 12, "disagree": 0}, "on_each_pair's_order": {"agree": 52, "disagree": 2, "too_close_to_tell": 12}, "mean_difference": 0.272, "mean_absolute_difference_as_percent_of_the_mean_size": 5.5, "mean_absolute_difference_in_changes_between_members_as_percent_of_their_mean_size": 51.0}, "HSE06, relaxed against r²SCAN": {"on_each_member's_sign": {"agree": 10, "disagree": 0}, "on_each_pair's_order": {"agree": 39, "disagree": 1, "too_close_to_tell": 5}, "mean_difference": 0.434, "mean_absolute_difference_as_percent_of_the_mean_size": 8.7, "mean_absolute_difference_in_changes_between_members_as_percent_of_their_mean_size": 31.2}}}, {"quantity": "the energy of filling the same site's vacancy from ½F₂, from charge +2 to +1, with electrons at the conduction edge, in eV", "methods_and_checks": ["Plane-wave PAW DFT in our DFT code, in periodic amorphous cells of about 72 metal atoms that a learned potential quenched and r²SCAN relaxed. r²SCAN found the structures, and the hybrids are single points there. DD-PBE0 has 1/ε∞ of exact exchange, and HISS is a double range-separated hybrid. Each site is an O that was chosen at random, apart from its cell's others. \"HSE06, relaxed\" is no single point, but has each structure converged again in HSE06. At each charge DFT relaxed starting structures about the site. Where a first round of those gave a form of the wanted sort, with an even number of electrons, a learned potential proposed more. The lowest form of that sort was taken, which needn't be the lowest in the cell. Where hops were searched, it then settled, step by step, into any lower minimum that it reaches with its charge kept, either over less than 0.2 eV or, if that minimum is no hop away, by a way no higher than its lowest hop. The film wasn't annealed about it. At +1 it's the ion F⁻ at the chosen O's site, or within 2.5 Å of it. At −1, r²SCAN searched for a form that traps two further electrons on metals, of which one lies within 4.2 Å of that site or of the ion. Where there is none, or the level (+1/−1) lies over the conduction edge, it's a shallow donor as far as this search shows, and any such trap is at most metastable. Its starts had the ion at or beside its site, so that form and level are for an ion that has had no time to diffuse away. Parting into a neutral vacancy and a distant ion is often lower, and is estimated apart, where both were calculated. That adds the vacancy's formation energy to that of the added ion that is its cell's lowest in r²SCAN, with no interaction or barrier. Charge 0 wasn't searched, since all three traps of one electron that we tested gave it to the band in a larger cell. A formation energy has the Fermi level at the same method's conduction edge, counts F from ½F₂ and O from ½O₂ at rest, and has Kumagai and Oba's correction for a charge's images. A level (q/q′) is the Fermi level at which those charges' lowest forms tie. Unless they say otherwise, levels are counted from the same method's conduction edge in the perfect cell, with its atoms at rest, so a positive one is in the band. The valence edge is that cell's highest filled level, and a level under it means that the holes would rather be in the band. Two charges' forms may lie at different places, and what is calculated from both then includes the energy of that move. A site that has no such form, as one that traps nothing, has no value. At 30 sites of ten such defects in three compositions, r²SCAN's search was repeated with up to twice the starts and other random shakes. Of their 55 forms, 51 kept their energy within 0.05 eV. The other four differed by 0.3 to 0.5 eV (20 to 35% of r²SCAN's mean gap), two each way, so a search can miss a lower form. The two that fell were among the five traps beside F or Cl, so the level (+1/−1) may well be too high, there by 0.15 eV. In cells four times as large, relaxed again in r²SCAN at the lower cutoff and with no new search, 55 formation energies moved by 0.13 eV, and 39 levels by 0.12 (root mean squares; both about 9% of that gap). Those of charged added O, of two holes and of two trapped electrons moved by up to 0.5. At the same structures, 16 r²SCAN levels differed in VASP by 0.04 eV, and 47 formation energies by 0.08 (root mean squares; 3 and 6% of that gap). From each method's conduction edge, 27 two-electron levels of added O, and of N, F or Cl in an O's place, lay on average 0.60 eV higher in r²SCAN than in the RPA with G₀W₀'s edge, and 0.42 higher in HSE06 (20 and 14% of G₀W₀'s gap). DD-PBE0's and HISS's differed from the RPA's by 2 and 4% of it (root mean squares). No energy or level of this defect in an amorphous film was compared with a measurement, so those and their trends with composition are unchecked. In crystals, the enthalpies of making ZnF₂ and GaF₃ from their metals' oxides and F₂, with O₂ given off, were compared with measured ones, at 298 K and with r²SCAN's harmonic modes. HSE06's were 2.5% off (0.05 eV for each F; a root mean square), within our bar of 0.2 eV, r²SCAN's and DD-PBE0's 3%, and HISS's 6%. In crystalline In₂O₃ and ZnO, r²SCAN's search found no form that traps further electrons. That agrees with measured films of In₂O₃ and (Mg,Zn)O, in which F is a shallow donor, though most of their F gives no carrier. HSE06's gap of amorphous InGaZnO₄ is 21% under measured ones, and DD-PBE0's and HISS's are 8 to 9% over."], "members": [{"member": "cell 1, site 81 (InGaZn2)", "r²SCAN": -5.01, "HSE06": -5.05, "DD-PBE0": -5.45, "HISS": -5.79}, {"member": "cell 2, site 106 (Ga2Zn)", "r²SCAN": -4.1, "HSE06": -4.06, "DD-PBE0": -4.44, "HISS": -4.58, "HSE06, relaxed": -4.1}, {"member": "cell 2, site 93 (In2GaZn)", "r²SCAN": -4.27, "HSE06": -4.05, "DD-PBE0": -4.43, "HISS": -4.58, "HSE06, relaxed": -4.08}, {"member": "cell 3, site 116 (In3Ga)", "r²SCAN": -4.4, "HSE06": -4.32, "DD-PBE0": -4.71, "HISS": -4.97, "HSE06, relaxed": -4.36}, {"member": "cell 3, site 140 (In2Zn2)", "r²SCAN": -4.69, "HSE06": -4.79, "DD-PBE0": -5.22, "HISS": -5.84}, {"member": "cell 4, site 117 (In2Zn2)", "r²SCAN": -3.99, "HSE06": -3.87, "DD-PBE0": -4.23, "HISS": -4.24}, {"member": "cell 4, site 157 (InGa2)", "r²SCAN": -4.08, "HSE06": -4.12, "DD-PBE0": -4.54, "HISS": -4.98, "HSE06, relaxed": -4.16}, {"member": "cell 5, site 159 (GaZn3)", "r²SCAN": -4.26, "HSE06": -4.17, "DD-PBE0": -4.56, "HISS": -4.73}, {"member": "cell 6, site 117 (In2Zn)", "r²SCAN": -5.03, "HSE06": -5.08, "DD-PBE0": -5.49, "HISS": -5.88, "HSE06, relaxed": -5.09}, {"member": "cell 6, site 87 (In3Zn)", "r²SCAN": -5.39, "HSE06": -5.34, "DD-PBE0": -5.73, "HISS": -5.98, "HSE06, relaxed": -5.35}, {"member": "cell 7, site 105 (In2Zn)", "r²SCAN": -4.25, "HSE06": -4.31, "DD-PBE0": -4.73, "HISS": -5.24, "HSE06, relaxed": -4.32}, {"member": "cell 7, site 71 (In2Ga)", "r²SCAN": -4.09, "HSE06": -4.03, "DD-PBE0": -4.43, "HISS": -4.72, "HSE06, relaxed": -4.06}], "agreement": {"margin": 0.05, "all methods": {"on_each_member's_sign": {"agree": 12, "disagree": 0}, "on_each_pair's_order": {"agree": 50, "disagree": 4, "too_close_to_tell": 12}}, "HSE06 against r²SCAN": {"on_each_member's_sign": {"agree": 12, "disagree": 0}, "on_each_pair's_order": {"agree": 54, "disagree": 1, "too_close_to_tell": 11}, "mean_difference": 0.0308, "mean_absolute_difference_as_percent_of_the_mean_size": 1.8, "mean_absolute_difference_in_changes_between_members_as_percent_of_their_mean_size": 20.8}, "DD-PBE0 against r²SCAN": {"on_each_member's_sign": {"agree": 12, "disagree": 0}, "on_each_pair's_order": {"agree": 54, "disagree": 1, "too_close_to_tell": 11}, "mean_difference": -0.367, "mean_absolute_difference_as_percent_of_the_mean_size": 8.2, "mean_absolute_difference_in_changes_between_members_as_percent_of_their_mean_size": 24.9}, "HISS against r²SCAN": {"on_each_member's_sign": {"agree": 12, "disagree": 0}, "on_each_pair's_order": {"agree": 50, "disagree": 4, "too_close_to_tell": 12}, "mean_difference": -0.664, "mean_absolute_difference_as_percent_of_the_mean_size": 14.9, "mean_absolute_difference_in_changes_between_members_as_percent_of_their_mean_size": 63.8}, "HSE06, relaxed against r²SCAN": {"on_each_member's_sign": {"agree": 8, "disagree": 0}, "on_each_pair's_order": {"agree": 20, "disagree": 1, "too_close_to_tell": 7}, "mean_difference": 0.0112, "mean_absolute_difference_as_percent_of_the_mean_size": 1.4, "mean_absolute_difference_in_changes_between_members_as_percent_of_their_mean_size": 18.7}}}, {"quantity": "the barrier of the lowest hop found at charge +1 (F moves to another place), in eV", "methods_and_checks": ["Plane-wave PAW DFT in our DFT code, in periodic amorphous cells of about 72 metal atoms that a learned potential quenched and r²SCAN relaxed. r²SCAN found the structures, and the hybrids are single points there. DD-PBE0 has 1/ε∞ of exact exchange, and HISS is a double range-separated hybrid. Each site is an O that was chosen at random, apart from its cell's others. \"HSE06, relaxed\" is no single point, but has each structure converged again in HSE06. At each charge DFT relaxed starting structures about the site. Where a first round of those gave a form of the wanted sort, with an even number of electrons, a learned potential proposed more. The lowest form of that sort was taken, which needn't be the lowest in the cell. Where hops were searched, it then settled, step by step, into any lower minimum that it reaches with its charge kept, either over less than 0.2 eV or, if that minimum is no hop away, by a way no higher than its lowest hop. The film wasn't annealed about it. At +1 it's the ion F⁻ at the chosen O's site, or within 2.5 Å of it. At −1, r²SCAN searched for a form that traps two further electrons on metals, of which one lies within 4.2 Å of that site or of the ion. Where there is none, or the level (+1/−1) lies over the conduction edge, it's a shallow donor as far as this search shows, and any such trap is at most metastable. Its starts had the ion at or beside its site, so that form and level are for an ion that has had no time to diffuse away. Parting into a neutral vacancy and a distant ion is often lower, and is estimated apart, where both were calculated. That adds the vacancy's formation energy to that of the added ion that is its cell's lowest in r²SCAN, with no interaction or barrier. Charge 0 wasn't searched, since all three traps of one electron that we tested gave it to the band in a larger cell. A hop moves the defect by over 1.5 Å, or changes which anions are bonded to each other. It keeps its charge all the way, and in r²SCAN has a barrier back of at least 0.15 eV. Ways on which the charge leaves for a band weren't aimed at, and don't count. A move of under 2.5 Å counts only if the ion both loses a metal and gains one. Changing places with an O was hardly searched. A hop may only cross the void that it's in, and leaving that can take several times as much, so the lowest doesn't show how mobile it is. Its hops were aimed at places between the film's atoms. Most leave its own site vacant, though an O may move in. Those by way of a second vacancy, which may be far lower, weren't searched. A hop's barrier is r²SCAN's highest saddle over the start, with no zero-point energy or correction for images. Where it has several, those within 0.1 eV of that one were tested too, and some lower ones, as where its prefactor is large. Its rate adds the waiting time over any of them that lengthens the wait by a quarter or more in some method. An untested one may still be the slowest. A rate is along that one way, and counts no time in any minimum but the start. A hop's end may fall further. A single hop may be undone, so these aren't the activation energies of diffusion. A hop is a site's lowest of its sort in r²SCAN, even where the defect would sooner ionise. A site has no value where none of that sort was converged, and may have none where its search suggests a lower one, so those that have one needn't be typical. Nor has it one in a method in which the hop is shallow, with a filled level at its start or a counted saddle over the conduction edge or within 0.3 eV of it. Of a site's hops that end with the same sort of bonds among anions, only the lowest counts, and none does where a lower way was left unjoined. At 14 sites of seven such defects in two compositions, r²SCAN's search was repeated with about twice the starts and paths. Two, of F and Cl in an O's place, found lower starts and hadn't ended. Of the others' 14 lowest barriers, eight stayed within 0.05 eV, and six fell, by 3 to 23%, so a lower hop is often missed. Converged again in cells four times as large, in r²SCAN at the lower cutoff, 13 barriers moved by 0.06 eV (root mean square; 4% of their mean), and one of them by about 20%. Another, which moves 26 atoms, didn't converge there. At the same structures, 94 r²SCAN barriers, none of them O₂'s, differed in VASP by 0.05 eV (root mean square; 4% of their mean), and the oxide ion's by 9%. Against the RPA at the same structures, 131 barriers of F, Cl, N₂ and the oxide ion differed by 8% in r²SCAN, 4% in HSE06, 5% in DD-PBE0 and 14% in HISS (root mean squares, over their mean of 1.3 eV). These defects' prefactors weren't tested, and nor was the harmonic approximation. We know of no measured barrier or rate that is surely this defect's, so these values are unchecked."], "members": [{"member": "cell 1, site 81 (InGaZn2)", "note": "Its own metals are GaZn2.", "r²SCAN": 0.74, "HSE06": 0.77, "DD-PBE0": 0.77, "HISS": 0.81, "HSE06, relaxed": 0.77}, {"member": "cell 1, site 93 (In2Zn2)", "note": "Its own metals are InZn2. Its defect led to a lower form of the cell.", "r²SCAN": 1.81, "HSE06": 1.82, "DD-PBE0": 1.83, "HISS": 1.88, "HSE06, relaxed": 1.8}, {"member": "cell 2, site 106 (Ga2Zn)", "r²SCAN": 1.77, "HSE06": 1.84, "DD-PBE0": 1.84, "HSE06, relaxed": 1.83}, {"member": "cell 2, site 93 (In2GaZn)", "note": "Its own metals are In2Zn.", "HSE06": 1.95, "DD-PBE0": 1.96, "HISS": 2.01, "HSE06, relaxed": 1.95}, {"member": "cell 3, site 116 (In3Ga)", "r²SCAN": 2.45, "HSE06": 2.58, "DD-PBE0": 2.6, "HISS": 2.76, "HSE06, relaxed": 2.6}, {"member": "cell 3, site 140 (In2Zn2)", "note": "Its own metals are InZn2.", "r²SCAN": 1.8, "HSE06": 1.7, "DD-PBE0": 1.7, "HISS": 1.64}, {"member": "cell 4, site 117 (In2Zn2)", "note": "Its own metals are In2Zn.", "r²SCAN": 1.09, "HSE06": 1.19, "DD-PBE0": 1.2, "HISS": 1.31, "HSE06, relaxed": 1.19}, {"member": "cell 4, site 157 (InGa2)", "note": "It starts from a lower form than the first search's, into which it settled.", "r²SCAN": 1.22, "DD-PBE0": 1.29, "HISS": 1.45, "HSE06, relaxed": 1.26}, {"member": "cell 5, site 157 (InGaZn)", "note": "Its own metals are In2Ga. It starts from a lower form than the first search's, into which it settled.", "r²SCAN": 0.26, "HSE06": 0.28, "DD-PBE0": 0.29, "HISS": 0.31}, {"member": "cell 5, site 159 (GaZn3)", "r²SCAN": 0.72, "HSE06": 0.9, "DD-PBE0": 0.92, "HISS": 1.12}, {"member": "cell 6, site 117 (In2Zn)", "r²SCAN": 2.35, "HSE06": 2.41, "DD-PBE0": 2.44, "HISS": 2.62, "HSE06, relaxed": 2.4}, {"member": "cell 6, site 87 (In3Zn)", "r²SCAN": 0.43, "HISS": 0.57}, {"member": "cell 7, site 105 (In2Zn)", "r²SCAN": 0.97, "HSE06": 0.92, "HISS": 1.05, "HSE06, relaxed": 0.91}, {"member": "cell 7, site 71 (In2Ga)", "note": "Its own metals are In2. It starts from a lower form than the first search's, into which it settled.", "HSE06": 1.3, "DD-PBE0": 1.32, "HISS": 1.54, "HSE06, relaxed": 1.35}]}]}